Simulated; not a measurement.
{"formula": "AgTi2(PO4)3", "space_group": "R-3c", "property": "relaxed structure and formation energy", "method": {"name": "r²SCAN", "program": "dft", "known_error": "On oxides and halides in our tests, it missed measured formation enthalpies by 0.07 eV per atom and volumes by 1% on average. Its competing phases and elements may have used any of our builds. Put on one zero, their energies agreed within 0.13 meV per atom in nine of ten, but about one magnetic run in fifty ended in another state."}, "notes": ["A learned potential took the relaxation's first steps, and DFT finished it. No distortion of lower symmetry was looked for, except any that an order of spins or orbitals brings, so the crystal may be unstable against one.", "The hull is built from a list of measured and predicted phases of these elements, in the same method. Most of those were relaxed by a learned potential and then loosely by DFT, which in a few left the potential's cell as it was.", "In our tests the cohesive energies of 22 transition metals missed by 0.4 eV per atom on average, and a compound carries its elements' errors in proportion.", "A label such as O1 counts that element's sites, in the structure's order.", "Through its 6 O, Ag shares faces with 2 Ti, and corners with 6 P. Through its 6 O, Ti shares a face with 1 Ag, and corners with 6 P. Through its 4 O, P shares corners with 2 Ag and 4 Ti.", "The formation energy is relative to fcc Ag, ω-Ti (lower in r²SCAN than its usual form), black P (measured enthalpies usually start from red P or else from white P, which lies higher) and O₂ molecules.", "Our list of phases has no other structure of this formula, so none was compared.", "r²SCAN puts Cu's and Ag's filled d levels too high, so such a compound's gap is typically 0.8 to 1.5 eV too narrow, and can close."], "values": {"formation_energy_eV_per_atom": -2.58, "energy_above_hull_meV_per_atom": 0, "cohesive_energy_eV_per_atom": 5.72, "band_gap_eV": 2.32, "gap_is_direct": false, "least_direct_gap_eV": 2.36, "density_g_per_cm3": 3.49, "volume_Å3_per_atom": 12.9, "magnetic_order": "none", "dimensions_of_bonding": 3, "is_polar": false, "nearest_neighbours_Å": {"P–O": 1.53, "Ti–O": 1.91, "Ag–O": 2.52}, "neighbours": {"Ag": "6 O at 2.52 Å", "Ti": "6 O (3 at 1.91 and 3 at 1.97 Å) [TiO₆ octahedron, angles 86 to 92°]", "P": "4 O at 1.53 Å", "O1": "1 P at 1.53 Å and 1 Ti at 1.91 Å (P–O–Ti 155°)", "O2": "1 P at 1.53 Å, 1 Ti at 1.97 Å (P–O–Ti 147°) and 1 Ag at 2.52 Å"}, "shortest_distances_of_other_pairs_Å": {"Ag–Ti": 3.21}, "lowest_mixture_of_other_formulas": [{"formula": "Ti2O(PO4)2", "space_group": "C2/m", "share_of_atoms": 0.481, "formation_energy_eV_per_atom": -2.845, "structure_is_by_analogy": true}, {"formula": "TiP2O7", "space_group": "P2_1/c", "share_of_atoms": 0.37, "formation_energy_eV_per_atom": -2.691, "structure_is_by_analogy": true}, {"formula": "Ag3PO4", "space_group": "C2/c", "share_of_atoms": 0.148, "formation_energy_eV_per_atom": -1.234, "structure_is_by_analogy": true}], "energy_above_that_mixture_meV_per_atom": -30}, "structure": {"cell": {"a": 8.536, "c": 22.074}, "sites": [["Ag", "6b", 0, 0, 0], ["Ti", "12c", 0, 0, 0.1455], ["P", "18e", 0.2859, 0, 0.25], ["O", "36f", 0.0269, 0.1981, 0.1935], ["O", "36f", 0.0285, 0.1935, 0.9098]], "relaxed_in": "r²SCAN", "before_relaxation": {"source": "a calculated one from the Materials Cloud three-dimensional crystals database, as copied in the data set Massive Atomic Diversity", "space_group": "R-3c", "cell": {"a": 8.573, "c": 21.912}, "sites": [["Ag", "6b", 0, 0, 0], ["Ti", "12c", 0, 0, 0.1445], ["P", "18e", 0.2856, 0, 0.25], ["O", "36f", 0.0225, 0.1951, 0.1925], ["O", "36f", 0.0285, 0.1927, 0.9112]]}}, "notes_on_the_results": {"notes": ["The Ag₃PO₄ in the mixture lies 12 meV per atom below a measured form, which is in space group P-43n (COD 1007043).", "The relaxed crystal is itself among the listed phases, one built by analogy with a form of CuTi₂P₃O₁₂.", "No moments survive from a start with parallel spins.", "The band gap is indirect, from Γ to a point near k = (0.2, 0.2, 0). At their nearest, the two edges' k-points lie 0.29 Å⁻¹ apart. The least direct gap lies at a point near k = (0.16, 0.06, 0.03). Here k is in the reciprocal axes of the conventional cell."]}, "run_times": {"relaxation_and_ground_state": ["The learned potential PET-MAD, first guess at the structure, which DFT may not use (36 atoms): 17 s on 4 vCPUs (AMD EPYC).", "r²SCAN single point (36 atoms, 25 k-points, spin-polarised): 21 s on 4 vCPUs (AMD EPYC).", "r²SCAN single point (36 atoms, 108 k-points): 10 s on 16 vCPUs (AMD EPYC).", "r²SCAN relaxation (36 atoms, 25 k-points, 5 steps): 9 s on 16 vCPUs (AMD EPYC).", "r²SCAN single point with band energies, 3 runs (36 atoms, 25 k-points): from 8 s (bands at 15 k-points) to 12 s (bands at 36 k-points) on 16 vCPUs (AMD EPYC), summing to 30 s.", "Together these used 16 vCPU-minutes."]}}